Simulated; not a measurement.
{"material": "amorphous SiO₂/largely crystalline HfO₂ with an oxide layer of Te", "family": "dipole layers between amorphous silica and largely crystalline hafnia", "design": {"dopant": "Te", "codopant": null, "share": 50}, "added_cations_1e14_per_cm2": {"Te": 7.26}, "method": "Learned potentials made this structure. NEP89 quenched the two films, and PET-MAD relaxed them, and then, with every mass set to 25 u, melted the middle of the stack at 5000 K, held it at 3200 K for 4.5 ps, cooled it to 1400 K in 9 ps and then to 100 K, and relaxed it. r²SCAN at 500 eV (PAW, Γ point, dipole correction) then relaxed it for up to 12 steps, towards 0.12 eV/Å. Atoms tagged 0 stayed where the potentials put them, and those tagged 2 moved as one body. The undoped stacks' and crystalline oxides' values were calculated beforehand in the DFT code, with the same PAW files. A threshold shift is the vacuum step of a blank, which is the same stack with a layer of HfO₂, less this stack's.", "check_against_measurements": "This method missed its check: for six elements, differences between mean shifts were 0.32 V off, where 0.25 was allowed and predicting no change gives 0.44. That supports a large change's direction, and not its size. The other quantities are unchecked. No measured shift was compared for Te.", "limits": "There is no silicon channel, gate metal or fixed charge, and the layer was put at the interface by hand. The potentials have no explicit long-range electrostatics. PET-MAD's energies favour large dipoles more than r²SCAN's do, so it probably exaggerates differences between layers. The slab's free faces can set its gap. The melt's height is fixed by an assumed volume for each oxide, which the added thickness mostly repeats.", "note": "This is one small glass. Its step scatters from glass to glass by 0.6 to 1.2 V, depending on the layer, so only the mean of many is a prediction. A state's shares are as the DFT code divides it among the atoms, and another division would give other shares.", "zero_of_the_shifts": "The blank only adds HfO₂ to HfO₂, which should shift nothing, yet its vacuum step lies 0.26 ± 0.05 V from that of the stack with no layer, for an unknown cause. So the zero of these shifts is unsure by about that much, and those from the blank were mostly more negative than the measured ones.", "threshold_shift_of_all_cells_V": {"mean": -0.907, "standard_error": 0.072, "cells": 128, "mean_from_the_stack_with_no_layer": -0.642}, "r2SCAN": {"vacuum_step_hafnia_less_silica_eV": -0.724, "slab_gap_eV": 3.141, "highest_filled_state_shares": {"Si": 0.0, "O": 0.91, "Hf": 0.04, "Te": 0.04}, "lowest_empty_state_shares": {"Si": 0.01, "O": 0.43, "Hf": 0.03, "Te": 0.53}, "threshold_shift_V": -0.543, "largest_force_left_eV_per_angstrom": 0.101, "dopants": {"Te": {"effective_coordination_number": 3.13, "oxygen_bond_angstrom": 1.919, "share_of_its_oxygens_on_Si": 0.18, "share_of_its_oxygens_on_Hf": 0.55}}, "Si_O_Si_bridges": 46, "oxygens_on_one_Si": 4, "O_O_bonds": 0}, "structure_from_the_learned_potentials": {"cell_angstrom": [10.5, 10.5, 30.0], "elements": "Si O Si O O O O O O Si O O Si O O O Si O O O Si O O O Si O O O O O Si O Si Si Si Si Si Si O O O O O Si Si O O O Si O O Si O Si Si O O Si O Si O O O O Si O O O O O Si O O O O Hf O O O O Hf O O Hf O Hf Hf O O O O O Hf O Hf O Hf O Hf Hf Hf O Hf O Hf O Hf O Hf O O Hf O O Hf O Hf O O O O O O Hf Hf Hf Hf O O O O Hf O O O O O O O O O Hf O O O Te O O O O Te O O Te O O O O Te O Te Te O Te O Te O O", "tags": "110101100111101110000000111110101111000111001001001010011001101110010001122221121222121211112112111212122211222112112211121112211222222211112212111111111111111111111111", "positions_angstrom": [[10.438, 1.292, 12.69], [8.939, 1.951, 12.668], [9.562, 9.841, 6.466], [0.296, 1.089, 14.267], [8.583, 8.67, 5.858], [2.013, 4.815, 11.79], [4.327, 1.215, 16.698], [3.155, 3.699, 8.021], [9.185, 4.072, 5.761], [3.443, 5.508, 11.442], [6.892, 8.19, 10.675], [3.104, 0.303, 9.813], [8.034, 7.864, 9.578], [2.905, 9.26, 7.754], [5.558, 8.675, 12.821], [5.666, 3.195, 9.919], [2.083, 9.787, 9.112], [1.441, 1.63, 7.457], [7.373, 2.01, 5.941], [2.531, 6.176, 7.471], [7.741, 3.559, 6.392], [5.068, 5.57, 7.751], [2.299, 7.861, 5.53], [6.284, 1.317, 8.212], [3.893, 0.312, 11.192], [1.381, 3.114, 9.766], [1.472, 8.662, 10.196], [4.59, 4.439, 11.977], [7.512, 10.423, 12.111], [8.574, 0.166, 7.483], [6.385, 9.369, 11.621], [7.752, 3.458, 8.048], [3.963, 8.354, 12.934], [6.911, 2.521, 9.1], [5.126, 2.993, 11.442], [7.655, 1.514, 11.814], [7.122, 0.737, 6.956], [2.515, 6.272, 5.853], [0.587, 4.054, 7.476], [3.301, 9.733, 12.279], [6.381, 2.416, 12.34], [3.551, 5.667, 9.855], [2.121, 0.061, 5.553], [1.067, 1.28, 5.888], [8.984, 5.743, 11.286], [4.037, 5.784, 5.376], [10.129, 0.573, 5.553], [0.627, 0.096, 9.192], [3.575, 5.255, 8.305], [0.416, 9.106, 6.978], [0.895, 2.462, 12.139], [7.108, 8.424, 6.557], [9.442, 6.868, 12.299], [5.492, 5.781, 6.19], [1.964, 9.177, 6.428], [7.577, 4.991, 11.832], [5.388, 10.348, 10.803], [1.657, 3.068, 8.193], [7.347, 8.009, 8.116], [0.927, 3.749, 11.169], [9.232, 8.911, 9.9], [6.373, 9.893, 6.398], [3.61, 6.946, 12.168], [4.623, 4.035, 16.116], [0.091, 9.606, 10.381], [0.985, 2.749, 5.179], [1.237, 5.369, 5.305], [7.881, 1.884, 10.249], [6.233, 7.219, 5.924], [6.572, 4.59, 5.864], [0.334, 4.105, 5.876], [8.56, 6.352, 9.822], [7.2, 4.309, 20.421], [2.458, 8.164, 23.001], [0.695, 3.23, 24.816], [4.207, 7.05, 23.288], [5.952, 5.644, 22.802], [4.428, 8.555, 17.436], [8.943, 6.732, 16.415], [7.711, 0.424, 24.753], [5.827, 2.695, 20.37], [4.203, 3.234, 24.814], [0.701, 0.422, 24.759], [4.201, 1.799, 23.289], [5.304, 6.144, 18.668], [0.707, 7.047, 23.294], [3.971, 8.075, 19.418], [7.699, 3.233, 24.812], [0.756, 1.342, 21.178], [0.772, 4.322, 20.668], [2.749, 6.393, 19.103], [5.368, 3.296, 18.417], [9.449, 4.383, 24.389], [2.659, 3.854, 19.029], [6.22, 10.004, 20.772], [2.445, 0.387, 22.804], [0.836, 2.942, 18.944], [9.434, 2.848, 19.778], [9.197, 4.719, 20.763], [2.449, 4.382, 24.389], [2.654, 0.436, 20.648], [5.951, 2.915, 22.994], [9.295, 0.879, 20.634], [4.199, 5.674, 24.755], [0.697, 1.797, 23.287], [4.213, 8.482, 24.816], [1.08, 10.133, 17.868], [0.623, 7.067, 21.123], [5.952, 4.384, 24.383], [7.706, 8.483, 24.814], [5.957, 8.167, 22.992], [0.171, 6.175, 17.226], [0.629, 6.23, 15.154], [9.45, 5.643, 22.808], [3.942, 4.934, 17.95], [7.951, 6.647, 21.168], [9.46, 9.635, 24.385], [9.46, 8.165, 23.0], [4.117, 6.842, 21.19], [4.142, 1.767, 21.175], [6.029, 0.891, 19.404], [0.712, 8.48, 24.821], [9.521, 5.982, 19.181], [6.031, 6.062, 20.562], [2.653, 5.203, 20.706], [7.702, 1.799, 23.283], [5.96, 9.632, 24.384], [6.008, 8.169, 19.937], [4.566, 4.412, 20.686], [5.954, 0.39, 22.802], [7.698, 5.676, 24.761], [7.707, 7.05, 23.288], [4.204, 0.424, 24.757], [2.448, 2.911, 23.004], [9.455, 0.39, 22.798], [2.443, 5.639, 22.806], [4.163, 9.582, 20.874], [0.588, 1.67, 17.047], [2.278, 9.321, 19.35], [10.483, 10.42, 11.804], [0.701, 5.672, 24.766], [2.458, 9.633, 24.389], [7.524, 1.786, 21.256], [9.449, 2.917, 22.996], [7.865, 9.006, 15.042], [4.115, 9.571, 15.901], [0.187, 4.231, 17.526], [8.5, 1.238, 15.961], [10.029, 4.521, 11.025], [8.161, 9.719, 20.843], [7.18, 4.846, 13.694], [1.533, 3.474, 14.977], [2.51, 5.692, 16.658], [5.627, 2.51, 16.694], [10.227, 9.549, 16.34], [8.92, 4.911, 14.342], [3.546, 8.158, 14.484], [2.339, 9.879, 16.262], [10.222, 2.428, 15.584], [2.021, 1.251, 18.912], [8.973, 7.251, 14.52], [9.784, 7.775, 19.96], [9.922, 0.027, 18.963], [8.432, 9.933, 16.603], [7.062, 6.696, 14.154], [2.198, 5.212, 14.836], [3.958, 1.879, 11.645], [0.394, 7.925, 18.312]]}, "structure_after_r2SCAN": {"cell_angstrom": [10.5, 10.5, 30.0], "elements": "Si O Si O O O O O O Si O O Si O O O Si O O O Si O O O Si O O O O O Si O Si Si Si Si Si Si O O O O O Si Si O O O Si O O Si O Si Si O O Si O Si O O O O Si O O O O O Si O O O O Hf O O O O Hf O O Hf O Hf Hf O O O O O Hf O Hf O Hf O Hf Hf Hf O Hf O Hf O Hf O Hf O O Hf O O Hf O Hf O O O O O O Hf Hf Hf Hf O O O O Hf O O O O O O O O O Hf O O O Te O O O O Te O O Te O O O O Te O Te Te O Te O Te O O", "tags": "110101100111101110000000111110101111000111001001001010011001101110010001122221121222121211112112111212122211222112112211121112211222222211112212111111111111111111111111", "positions_angstrom": [[10.525, 1.21, 12.699], [9.019, 1.853, 12.694], [9.562, 9.841, 6.466], [0.48, 0.937, 14.232], [8.583, 8.67, 5.858], [2.086, 4.734, 11.814], [5.174, 0.973, 16.428], [3.155, 3.699, 8.021], [9.185, 4.072, 5.761], [3.509, 5.421, 11.45], [6.989, 8.102, 10.669], [3.183, 0.199, 9.881], [8.103, 7.826, 9.541], [2.905, 9.26, 7.754], [5.714, 8.534, 12.824], [5.712, 3.139, 9.951], [2.137, 9.744, 9.146], [1.441, 1.63, 7.457], [7.373, 2.01, 5.941], [2.531, 6.176, 7.471], [7.741, 3.559, 6.392], [5.068, 5.57, 7.751], [2.299, 7.861, 5.53], [6.284, 1.317, 8.212], [3.99, 0.201, 11.25], [1.413, 3.077, 9.767], [1.504, 8.593, 10.179], [4.648, 4.352, 11.982], [7.606, 10.351, 12.096], [8.574, 0.166, 7.483], [6.497, 9.276, 11.622], [7.752, 3.458, 8.048], [4.118, 8.22, 12.959], [6.95, 2.493, 9.113], [5.199, 2.907, 11.478], [7.745, 1.446, 11.81], [7.122, 0.737, 6.956], [2.515, 6.272, 5.853], [0.587, 4.054, 7.476], [3.44, 9.604, 12.342], [6.479, 2.35, 12.351], [3.573, 5.627, 9.862], [2.121, 0.061, 5.553], [1.067, 1.28, 5.888], [9.086, 5.753, 11.233], [4.037, 5.784, 5.376], [10.129, 0.573, 5.553], [0.703, 0.073, 9.214], [3.575, 5.255, 8.305], [0.416, 9.106, 6.978], [0.937, 2.415, 12.143], [7.108, 8.424, 6.557], [9.542, 6.909, 12.213], [5.492, 5.781, 6.19], [1.964, 9.177, 6.428], [7.694, 5.023, 11.826], [5.473, 10.239, 10.822], [1.657, 3.068, 8.193], [7.347, 8.009, 8.116], [0.978, 3.704, 11.183], [9.281, 8.902, 9.829], [6.373, 9.893, 6.398], [3.701, 6.848, 12.181], [5.073, 3.821, 16.051], [0.14, 9.552, 10.369], [0.985, 2.749, 5.179], [1.237, 5.369, 5.305], [7.941, 1.838, 10.238], [6.233, 7.219, 5.924], [6.572, 4.59, 5.864], [0.334, 4.105, 5.876], [8.67, 6.326, 9.748], [7.784, 4.017, 20.333], [3.078, 7.861, 22.949], [1.315, 2.928, 24.764], [4.827, 6.747, 23.236], [6.573, 5.341, 22.75], [4.894, 8.22, 17.373], [9.531, 6.514, 16.357], [8.331, 0.121, 24.701], [6.435, 2.395, 20.239], [4.823, 2.932, 24.762], [1.322, 0.119, 24.707], [4.821, 1.496, 23.238], [5.91, 5.884, 18.59], [1.327, 6.745, 23.242], [4.565, 7.789, 19.385], [8.319, 2.93, 24.76], [1.367, 1.07, 21.107], [1.334, 4.026, 20.644], [3.349, 6.103, 19.066], [6.01, 3.002, 18.265], [10.07, 4.08, 24.337], [3.188, 3.564, 18.996], [6.824, 9.713, 20.73], [3.066, 0.084, 22.752], [1.41, 2.62, 18.928], [10.005, 2.55, 19.742], [9.77, 4.408, 20.728], [3.069, 4.079, 24.338], [3.276, 0.155, 20.603], [6.571, 2.612, 22.942], [9.886, 0.585, 20.593], [4.82, 5.371, 24.704], [1.317, 1.494, 23.235], [4.834, 8.18, 24.764], [1.703, 9.872, 17.827], [1.326, 6.748, 21.064], [6.572, 4.081, 24.332], [8.327, 8.18, 24.762], [6.578, 7.864, 22.941], [0.743, 5.851, 17.16], [1.168, 5.764, 15.079], [10.07, 5.34, 22.757], [4.536, 4.63, 17.97], [8.571, 6.339, 21.11], [10.08, 9.332, 24.333], [10.081, 7.862, 22.949], [4.725, 6.544, 21.14], [4.771, 1.486, 21.117], [6.632, 0.583, 19.334], [1.332, 8.177, 24.77], [10.148, 5.688, 19.147], [6.636, 5.783, 20.482], [3.205, 4.925, 20.663], [8.322, 1.496, 23.231], [6.58, 9.329, 24.332], [6.602, 7.886, 19.883], [5.146, 4.141, 20.488], [6.575, 0.088, 22.75], [8.318, 5.373, 24.709], [8.327, 6.747, 23.237], [4.824, 0.121, 24.706], [3.068, 2.608, 22.952], [10.076, 0.087, 22.746], [3.064, 5.336, 22.754], [4.768, 9.3, 20.826], [1.117, 1.406, 17.034], [2.844, 9.03, 19.342], [10.549, 10.352, 11.791], [1.321, 5.369, 24.714], [3.079, 9.33, 24.338], [8.114, 1.494, 21.199], [10.069, 2.614, 22.944], [8.493, 8.836, 15.045], [4.69, 9.258, 15.85], [0.694, 3.92, 17.498], [8.967, 0.961, 16.192], [10.108, 4.509, 11.002], [8.762, 9.432, 20.788], [7.518, 4.789, 13.712], [2.016, 3.05, 15.014], [3.003, 5.322, 16.685], [6.286, 2.401, 16.471], [10.814, 9.312, 16.328], [9.281, 4.658, 14.173], [3.837, 7.965, 14.53], [2.999, 9.812, 16.266], [10.696, 2.25, 15.66], [2.65, 0.967, 18.856], [9.455, 7.14, 14.509], [10.482, 7.448, 19.921], [10.531, -0.239, 18.913], [9.039, 9.65, 16.713], [7.551, 6.607, 14.283], [2.742, 4.772, 14.88], [4.057, 1.768, 11.702], [1.008, 7.607, 18.249]]}, "run_times": ["melt and quench of 2 cells with the learned potential PET-MAD, 64 runs (168 atoms): 2,813 to 6,024 s each on 4 vCPUs (AMD EPYC, Intel Xeon).", "r²SCAN relaxation, 128 runs (168 atoms): 122 to 810 s each on 16 vCPUs (AMD EPYC, Intel Xeon).", "HSE06 single point, 4 runs (168 atoms): 427 to 714 s each on 16 vCPUs (AMD EPYC, Intel Xeon)."]}